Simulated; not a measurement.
{"formula": "Ta4Rh5Ga", "space_group": "Pmmm", "property": "orbital make-up of the electronic states", "method": {"name": "r²SCAN, with Löwdin's projections of the states", "program": "our DFT code", "known_error": "In our tests on 61 crystals, our DFT code and VASP agreed within 0.05 eV on a centre and 1 point on a share nine times in ten, but another choice of orbitals often changes a share by 10 to 60% of itself, and typically moves a centre by 0.1 eV, or by 0.3 for an early metal's d and 0.7 for a metal's p."}, "notes": ["Our DFT code projects the states on free atoms' orbitals, made orthogonal by Löwdin's method, and our own script averages over energy, so counts and shares are approximate.", "A shell's centre is the mean energy of the middle 80% of its filled states, over all its element's atoms, and its marks are the means around their 10% and 90% points. Its count includes its share of the bonds, so a formally empty shell has one too.", "Energies are from the Fermi level, and states are counted down to −12 eV, or −17 for Ta 5d, Ga 4s and Ga 4p. A shell may have gaps between its marks, so its centre is a mean and needn't be a level. Weight in a distant band can pull a mark far out, and the centre too.", "Densities of states are of both spins, and are converged to about 5%, except beside narrow peaks and in dips. Those at the Fermi level are averaged over about 0.1 eV, so beside a steep edge they take in its tail.", "The rest of the states lies in shells that aren't named, such as most elements' outer s, or in no orbital, as between the atoms. Most metals' empty p shells aren't projected on, so their neighbours' counts and shares take in part of that weight.", "These states are calculated without spin–orbit coupling, which would split Ta 5d."], "values": {"filled_shells": {"Ta 5d": {"electrons_per_atom": 3.8, "centre_eV": -2.82, "lower_mark_eV": -5.3, "upper_mark_eV": -0.4}, "Rh 4d": {"electrons_per_atom": 8.2, "centre_eV": -3.2, "lower_mark_eV": -5.1, "upper_mark_eV": -1.3}, "Ga 4s": {"electrons_per_atom": 1.1, "centre_eV": -7.43, "lower_mark_eV": -9.6, "upper_mark_eV": -2.3}, "Ga 4p": {"electrons_per_atom": 2.2, "centre_eV": -4.02, "lower_mark_eV": -7.4, "upper_mark_eV": -0.8}}, "states_at_the_fermi_level_per_eV_per_atom": 0.68, "mean_states_per_eV_per_atom_in_ranges_from_the_fermi_level": {"−1.5 to 0 eV": 0.76, "−0.3 to 0 eV": 0.74, "0 to 0.3 eV": 0.63, "0 to 1.5 eV": 0.65}, "shares_at_the_fermi_level_percent": {"Ta 5d": 55, "Rh 4d": 30, "Ga 4p": 4, "the rest": 10}, "states_at_the_fermi_level_per_eV_per_atom_of_its_element": {"Ta 5d": 0.95, "Rh 4d": 0.41, "Ga 4s": 0.02, "Ga 4p": 0.27}}, "structure": {"cell": {"a": 2.852, "b": 3.739, "c": 14.358}, "sites": [["Ta", "2q", 0, 0, 0.0996], ["Ta", "2q", 0, 0, 0.3036], ["Rh", "1f", 0.5, 0.5, 0], ["Rh", "2t", 0.5, 0.5, 0.202], ["Rh", "2t", 0.5, 0.5, 0.4045], ["Ga", "1c", 0, 0, 0.5]], "relaxed_in": "r²SCAN", "starting_structure": "a calculated one from the Alexandria database"}, "ground_state": {"method": "r²SCAN", "program": "our DFT code", "energy_above_hull_meV_per_atom": 70, "magnetic_order": "none"}, "notes_on_the_results": {"notes": ["Within 1.5 eV of the Fermi level the density of states, per eV and atom and averaged over about 0.1 eV, is highest (0.83) at −0.60 eV. Within 1.5 eV of the Fermi level it is lowest (0.53) at +0.40 eV."]}, "run_times": {"this_property": ["Our DFT code, r²SCAN single point with density of states (10 atoms, 360 k-points, 2,070-point k-mesh for the density of states): 29 s on 16 vCPUs (AMD EPYC)."]}}